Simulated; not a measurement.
{"title": "First ligand exchange, on 4H-SiC(0001), with one OH on each top Si atom: TiCl₄ binds at O–H and loses Cl as HCl", "sort": "first ligand exchange", "process": "Steps of this sort occur in a precursor's half-cycle of atomic layer deposition. These molecules and this surface are one of many combinations that were calculated for comparison, and need not be a working process.", "equation": "O–H* + TiCl₄ → O–TiCl₃* + HCl", "notation": "A star marks what is bound to the surface.", "surface": "4H-SiC(0001), with one OH on each top Si atom", "molecules": ["TiCl₄, titanium tetrachloride", "HCl, hydrogen chloride"], "series": [{"series": "on several surfaces: TiCl₄ binds at X–H and loses Cl as HCl", "what_changes": "the surface", "here": "4H-SiC(0001), with one OH on each top Si atom"}, {"series": "on 4H-SiC(0001), with one OH on each top Si atom: MCl₄ binds at O–H and loses Cl as HCl", "what_changes": "the central atom M", "here": "Ti"}, {"series": "on 4H-SiC(0001), with one OH on each top Si atom: TiL₄ binds at O–H and loses L as HL", "what_changes": "the ligand L", "here": "Cl"}], "method": {"slab": "The slab was cut from the bulk crystal, with 4 bilayers and an H-capped back. The lowest bilayer and its H are held. The best arrangements from annealing with the learned potential PET-MAD-S were at most 0.01 eV lower in DFT. The cell has r²SCAN+rVV10's own lattice constants. The full, ordered layer is an idealised ending. It ends on a hexagonally stacked bilayer, which is one of this polytype's two sorts of terrace. For this record DFT relaxed all but the 36 held atoms of the slab's 132 (Si₄₈C₄₈H₂₄O₁₂), in a periodic cell of 10.65 by 10.65 Å at 120° (0.98 nm²) that is 30 Å high. Any DFT that went into making the slab beforehand, as for its lattice constants, was done in our DFT code, another plane-wave PAW code.", "dft": "Plane-wave PAW DFT in VASP 6.6.1, with a cutoff of 500 eV, the Γ point alone, Gaussian smearing of 0.01 eV and a dipole correction. Each gas is one molecule in a box, at the same cutoff. The PAW datasets are VASP's C_GW_new, Cl_h, H_GW, O_GW_new, Si and Ti_sv_GW, whose projectors are applied in real space on slabs. Structures were converged on r²SCAN+rVV10's own forces, to 0.03 eV/Å unless a doubt says otherwise, by our optimiser, in which a learned potential only chooses the next point. Each energy is then a single point from a fresh start, with its total moment held at a whole number. Where a closed shell on a slab had orbitals that polarise easily, or a narrow gap, a start with opposed moments was tried too, and a triplet if that won, if the gap was narrow or, in r²SCAN+rVV10, if one atom had filled and empty levels close together. A molecule with a small gap was tried at other total moments. Other methods began from r²SCAN+rVV10's moments, and on a slab kept an open shell's total. The lowest state is given, and that search can miss a lower one. The values in HSE06-D3(BJ), rev-vdW-DF2 and RPBE are such single points on r²SCAN+rVV10's structures, and not those methods' own minima or saddles. RPBE has no dispersion term, so can put a state that dispersion binds, as it does a large adsorbed molecule, far too high. Short launches in RPBE start each run, seed its spins, and print the charges of r²SCAN+rVV10's orbitals, which they then hold still. Their energies and forces, of which VASP can warn, aren't used.", "search": "Paths were searched with the potential PET-MAD (PET-MAD-S 1.6, learned from r²SCAN without spin), with D3(BJ) added. From 12 choices of reacting atoms it relaxed 192 poses with the bonds half made, tried to climb from 32 of them to saddles, and drove the bonds from 20 other starts, and found 16 paths, repeats included. The choices were of these sorts: at an OH bonded to one Si, with that group's own hydrogen; at an OH bonded to one Si, with the proton of a neighbour, an OH bonded to one Si; at an OH bonded to one Si, with that group's own hydrogen, from a start that also touches an OH bonded to one Si. A second learned potential made 142 further searches for saddles and relaxed 200 poses of the adsorbed gas. 2 of the lowest paths were then tried in DFT. The record gives one that runs downhill from the gas if there is one, and otherwise the lowest, preferring those without side reactions. Each saddle has a negative curvature in DFT, and was followed down on both sides. A lower path, or another reaction altogether, may exist. Any barrier between the gas and the path's start wasn't searched for in DFT.", "clusters": "A value “on a cluster” is the slab's in HSE06-D3(BJ), plus the named method's less HSE06-D3(BJ)'s on CH10Cl4O3Si3Ti, which is cut from each structure around the reacting atoms, with H on its 7 cut bonds. A gas is its own cluster. Those runs are PySCF's, all-electron and scalar-relativistic (X2C), with density fitting and no counterpoise correction. The functionals are in x2c-TZVPPall with added diffuse functions, and the VV10 and rVV10 terms are evaluated on densities that were converged without them. Whatever the cluster leaves out, such as most of a molecule's binding by dispersion, stays the hybrid's. As a test of the cut, the change from r²SCAN+rVV10 to HSE06-D3(BJ) in the barrier differs by 0.11 eV between cluster and slab, or 14% of that value. In six other cases, ωB97M-V's values on a cluster lay a mean 0.07 eV (6%) from its values on the whole slab in our DFT code, mostly binding more, and 0.19 eV (25%) for one adsorption.", "zero_point_terms": "They are harmonic, from the vibrations of 8 atoms at and around the reacting bonds, with all the others held. Each is for r²SCAN+rVV10's own states, and needn't suit a method whose value is between others. DFT's are from central differences of 0.03 Å, which soften the turning of an X–H, so that a free H₂'s or HF's reads up to about 200i cm⁻¹. "}, "known_errors": ["This sort of step missed our check against measurements. Against 4 measured apparent activation energies, of silanes with silica's OH and of water with Al–CH₃, with zero-point terms added, r²SCAN+rVV10 was off by 0.27 eV on average (31% of their mean size), and too low in 2. On the same structures the error was 0.26 eV (30%) in HSE06-D3(BJ), 0.28 eV (33%) in rev-vdW-DF2, 0.48 eV (56%) in RPBE. Of 5 differences over 0.3 eV between those cases, r²SCAN+rVV10 had the right sign in 3, and was off by 0.45 eV (55%) on average. One reference was measured in supercritical CO₂, and one is our slope through two measured rates. No barrier of a metal precursor, or on a nitride, was checked. As a rough test of energies, one molecule's ligand exchanges in r²SCAN+rVV10 released this share of a whole cycle's measured heat, which includes the film's condensation: 72% for Al₂O₃. These checks, and any counts of repeated searches, are from calculations in our DFT code, another code. On our DFT code's structures for 81 cases, VASP's barriers and energies differed from that code's by a mean 0.016 eV in r²SCAN+rVV10 (1.4% of their mean size), by 0.009 eV or less in HSE06-D3(BJ) and RPBE (under 1%), and by 0.031 eV in rev-vdW-DF2 (3%). In the 38 quickest of 64 cases that were repeated whole, r²SCAN+rVV10's values differed by a median 0.013 eV (1%). But three of those searches ended with another path or site, and had values up to fourfold, or 1.5 eV, apart.", "In 97 random steps of this kind, searched with one potential, a second search with twice the tries found a path more than 0.1 eV lower, or one with no barrier, in 16, where barriers averaged 0.9 eV. Three slower ones hadn't ended, and neither search can find a mechanism that wasn't among its routes.", "In our DFT code, a finer k-mesh moved barriers and reaction energies by under 0.01 eV on average (under 1%), and by 0.17 eV at most.", "Energies are electronic ones, extrapolated to no smearing, with no zero-point, thermal or entropy terms and no spin–orbit coupling. They hold for this slab and coverage, and the slab's size wasn't varied for this case."], "doubts": ["Some of these results are doubtful; see the notes after them."], "reacting_bonds": {"site_and_mechanism": "at an OH bonded to one Si, with that group's own hydrogen", "bonds_to_form": ["H114–Cl134", "Ti133–O113"], "bonds_to_break": ["O113–H114"], "bonds_free_to_break_or_stay": ["Ti133–Cl134"]}, "outcome": "One saddle was found on the path.", "values": [{"quantity": "barrier", "definition": "The energy of the saddle less that of the adsorbed complex. The path itself starts 0.56 eV above the latter, and no barrier between those two was calculated.", "eV": {"r²SCAN+rVV10": 0.78, "HSE06-D3(BJ)": 0.8, "rev-vdW-DF2": 0.88, "RPBE": 1.86, "ωB97M-V on a cluster": 0.81}, "agreement": "The slab's 3 methods with dispersion span 0.10 eV, or 13% of r²SCAN+rVV10's value.", "zero_point_term_to_add_eV": {"r²SCAN+rVV10": -0.09}}, {"quantity": "saddle's energy from the gas", "definition": "The energy of the saddle less that of the reactants apart. It's negative where the saddle lies below the gas's level.", "eV": {"r²SCAN+rVV10": 0.36, "HSE06-D3(BJ)": 0.28, "rev-vdW-DF2": 0.51, "RPBE": 2.09, "ωB97M-V on a cluster": 0.31}, "agreement": "The slab's 3 methods with dispersion agree on the sign, and span 0.23 eV, or 64% of r²SCAN+rVV10's value. RPBE, without dispersion, has the same sign as r²SCAN+rVV10.", "zero_point_term_to_add_eV": {"r²SCAN+rVV10": -0.07}}, {"quantity": "reverse barrier", "definition": "The energy of the saddle less that of the path's end.", "eV": {"r²SCAN+rVV10": 0.98, "HSE06-D3(BJ)": 1.06, "rev-vdW-DF2": 0.95, "RPBE": 1.22, "ωB97M-V on a cluster": 1.18}, "agreement": "The slab's 3 methods with dispersion span 0.11 eV, or 11% of r²SCAN+rVV10's value.", "zero_point_term_to_add_eV": {"r²SCAN+rVV10": 0.01}}, {"quantity": "largest rise", "definition": "Each method's own largest rise from one state to a later one, between the reactants and the products, among the states that it calculated. In r²SCAN+rVV10 it's from the adsorbed complex to the saddle.", "eV": {"r²SCAN+rVV10": 0.78, "HSE06-D3(BJ)": 0.8, "rev-vdW-DF2": 0.88, "RPBE": 2.09, "ωB97M-V on a cluster": 0.81}, "agreement": "The slab's 3 methods with dispersion span 0.10 eV, or 13% of r²SCAN+rVV10's value.", "zero_point_term_to_add_eV": {"r²SCAN+rVV10": -0.09}}, {"quantity": "adsorption energy", "definition": "The energy of the adsorbed complex less that of the reactants apart. It's negative where the gas binds, before it reacts. Places near the reacting sites were searched, and DFT also began from the lowest pose of a separate search over the whole face.", "eV": {"r²SCAN+rVV10": -0.42, "HSE06-D3(BJ)": -0.52, "rev-vdW-DF2": -0.37, "RPBE": 0.23, "ωB97M-V on a cluster": -0.51}, "agreement": "The slab's 3 methods with dispersion agree on the sign, and span 0.15 eV, or 36% of r²SCAN+rVV10's value. RPBE, without dispersion, has the opposite sign to r²SCAN+rVV10.", "zero_point_term_to_add_eV": {"r²SCAN+rVV10": 0.01}}, {"quantity": "reaction energy", "definition": "The energy of the products apart less that of the reactants apart. It's negative where the step releases energy. The surface after was relaxed from this path's end, and may not be in its lowest form.", "eV": {"r²SCAN+rVV10": -0.26, "HSE06-D3(BJ)": -0.43, "rev-vdW-DF2": -0.11, "RPBE": 0.88, "ωB97M-V on a cluster": -0.55}, "agreement": "The slab's 3 methods with dispersion agree on the sign, and span 0.32 eV, or 123% of r²SCAN+rVV10's value. RPBE, without dispersion, has the opposite sign to r²SCAN+rVV10.", "zero_point_term_to_add_eV": {"r²SCAN+rVV10": -0.11}}, {"quantity": "reaction energy to the lowest product found", "definition": "The same equation's energy, to the lowest product of a separate search over sites and conformers, which a learned potential proposed and DFT relaxed. No path to that product was calculated. This case's series take this value. Its route or site, before it relaxed: at an OH bonded to one Si, with that group's own hydrogen, from a start that also touches an OH bonded to one Si. In it O111 is bonded to H112, Si86 and Ti133; O125 is bonded to Si93 and Ti133; Ti133 is bonded to O125, Cl136, Cl135, O111, Cl137 and O119.", "eV": {"r²SCAN+rVV10": -0.49, "HSE06-D3(BJ)": -0.65, "rev-vdW-DF2": -0.34, "RPBE": 0.62}, "agreement": "The slab's 3 methods with dispersion agree on the sign, and span 0.31 eV, or 63% of r²SCAN+rVV10's value. RPBE, without dispersion, has the opposite sign to r²SCAN+rVV10."}, {"quantity": "reaction energy before anything leaves", "definition": "The energy of the path's end less that of the reactants apart.", "eV": {"r²SCAN+rVV10": -0.62, "HSE06-D3(BJ)": -0.78, "rev-vdW-DF2": -0.44, "RPBE": 0.87, "ωB97M-V on a cluster": -0.88}, "agreement": "The slab's 3 methods with dispersion agree on the sign, and span 0.34 eV, or 55% of r²SCAN+rVV10's value. RPBE, without dispersion, has the opposite sign to r²SCAN+rVV10.", "zero_point_term_to_add_eV": {"r²SCAN+rVV10": -0.09}}, {"quantity": "desorption energy of what leaves", "definition": "The energy of the products apart less that of the path's end. It includes the surface's relaxation afterwards, and no barrier to it was searched for.", "eV": {"r²SCAN+rVV10": 0.36, "HSE06-D3(BJ)": 0.35, "rev-vdW-DF2": 0.33, "RPBE": 0.01, "ωB97M-V on a cluster": 0.33}, "agreement": "The slab's 3 methods with dispersion agree on the sign, and span 0.03 eV, or 8% of r²SCAN+rVV10's value.", "zero_point_term_to_add_eV": {"r²SCAN+rVV10": -0.03}}], "rate_constants": {"about": "log₁₀ of rates in s⁻¹ over one saddle at one site, by harmonic transition-state theory. Each takes its method's energies, and r²SCAN+rVV10's quantum vibrations of the atoms that the zero-point terms cover, with those under 50 cm⁻¹ raised to that. The spread is that of the methods with dispersion. It isn't the whole error, since tunnelling, other paths, anharmonic motion and the other atoms' entropy are left out. None is given where a barrier is too low for the theory, or from a molecule that the method binds by under 3kT. They haven't been checked against measurements, and aren't rates of growth or etching.", "tables": [{"of": "From the gas over the saddle. It's for a free site and an ideal gas at 1 Torr, and holds while adsorbed molecules mostly desorb again. None is given where they would mostly fill the site.", "rates": [{"celsius": 100, "log10_per_second": {"r²SCAN+rVV10": -4.7, "HSE06-D3(BJ)": -3.6, "rev-vdW-DF2": -6.7, "RPBE": -28.1, "ωB97M-V on a cluster": -4.0}, "spread_in_decades": 3.1}, {"celsius": 200, "log10_per_second": {"r²SCAN+rVV10": -3.8, "HSE06-D3(BJ)": -2.9, "rev-vdW-DF2": -5.4, "RPBE": -22.2, "ωB97M-V on a cluster": -3.2}, "spread_in_decades": 2.5}, {"celsius": 300, "log10_per_second": {"r²SCAN+rVV10": -3.2, "HSE06-D3(BJ)": -2.5, "rev-vdW-DF2": -4.5, "RPBE": -18.4, "ωB97M-V on a cluster": -2.7}, "spread_in_decades": 2.0}, {"celsius": 400, "log10_per_second": {"r²SCAN+rVV10": -2.7, "HSE06-D3(BJ)": -2.1, "rev-vdW-DF2": -3.8, "RPBE": -15.7, "ωB97M-V on a cluster": -2.3}, "spread_in_decades": 1.7}]}, {"of": "From the adsorbed complex over the saddle. The molecule can desorb instead, so this doesn't rank gases by how readily they react.", "rates": [{"celsius": 100, "log10_per_second": {"r²SCAN+rVV10": 1.5, "HSE06-D3(BJ)": 1.2, "rev-vdW-DF2": 0.2, "RPBE": null, "ωB97M-V on a cluster": 1.1}, "spread_in_decades": 1.3}, {"celsius": 200, "log10_per_second": {"r²SCAN+rVV10": 3.4, "HSE06-D3(BJ)": 3.2, "rev-vdW-DF2": 2.4, "RPBE": null, "ωB97M-V on a cluster": 3.1}, "spread_in_decades": 1.0}, {"celsius": 300, "log10_per_second": {"r²SCAN+rVV10": 4.6, "HSE06-D3(BJ)": 4.5, "rev-vdW-DF2": 3.8, "RPBE": null, "ωB97M-V on a cluster": 4.4}, "spread_in_decades": 0.8}, {"celsius": 400, "log10_per_second": {"r²SCAN+rVV10": 5.5, "HSE06-D3(BJ)": 5.4, "rev-vdW-DF2": 4.8, "RPBE": null, "ωB97M-V on a cluster": 5.3}, "spread_in_decades": 0.7}]}, {"of": "Backwards from the path's end over the saddle. The molecule can desorb instead, so this doesn't rank gases by how readily they react.", "rates": [{"celsius": 100, "log10_per_second": {"r²SCAN+rVV10": -2.2, "HSE06-D3(BJ)": -3.4, "rev-vdW-DF2": -1.8, "RPBE": null, "ωB97M-V on a cluster": -5.0}, "spread_in_decades": 3.2}, {"celsius": 200, "log10_per_second": {"r²SCAN+rVV10": 0.5, "HSE06-D3(BJ)": -0.5, "rev-vdW-DF2": 0.8, "RPBE": null, "ωB97M-V on a cluster": -1.7}, "spread_in_decades": 2.5}, {"celsius": 300, "log10_per_second": {"r²SCAN+rVV10": 2.2, "HSE06-D3(BJ)": 1.4, "rev-vdW-DF2": 2.5, "RPBE": null, "ωB97M-V on a cluster": 0.4}, "spread_in_decades": 2.1}, {"celsius": 400, "log10_per_second": {"r²SCAN+rVV10": 3.4, "HSE06-D3(BJ)": 2.8, "rev-vdW-DF2": 3.7, "RPBE": null, "ωB97M-V on a cluster": 1.9}, "spread_in_decades": 1.8}]}]}, "notes": ["DFT's first path began with a bond already parted or formed, and the way there raised its top to +0.48 eV from the reactants apart in r²SCAN+rVV10. It then tried the proposed paths that start whole and whose saddles lay below that. This record gives the second path. The first's last energy is -0.44 eV.", "HSE06-D3(BJ)'s exact exchange is on VASP's coarser grid (PRECFOCK = Fast). "], "states": {"about": "All of these are r²SCAN+rVV10's, unless a key names another method. An atom's number is its place in the cell, and a bonded neighbour is any atom within about 1.3 times the sum of the covalent radii, which at a saddle can be a mere contact. Energies count from the surface before the step, with any arriving gas far away. An imaginary wavenumber is from DFT's curvature along a direction that the optimiser's model gave, so its size is roughly a lower limit. Stiff vibrations are the harmonic ones above 1300 cm⁻¹, of the atoms around the reacting bonds alone. A slab's gap and edges are those of the whole thin slab at its k-points, surface states and underside included, so they aren't the material's own. Where a molecule has no bound empty level, its LUMO is a state of its box. The dipole is the whole cell's, and is positive where its positive end is on top. Bader's charges are from VASP's smooth valence density, in basins that critic2 found, and in tests lay up to 0.23 e from those of our DFT code (about 6% of Si's, and 10% of H's). ", "in_order": [{"state": "the surface before the step", "is": "a minimum", "lengths_Å": {"O113–H114": 0.97}, "stiff_vibrations_per_cm": [3649], "bonded_neighbours_Å": {"O113": "H114 0.97, Si87 1.65", "H114": "O113 0.97"}, "bader_charges_e": {"O113": -1.48, "H114": 0.67}, "gap_eV": {"r²SCAN+rVV10": 2.78, "HSE06-D3(BJ)": 3.38}, "band_edges_from_the_vacuum_eV": {"r²SCAN+rVV10": {"highest_filled": -5.8, "lowest_empty": -3.02}, "HSE06-D3(BJ)": {"highest_filled": -6.31, "lowest_empty": -2.92}}, "dipole_e_Å": -0.87}, {"state": "the arriving gas", "is": "a molecule of TiCl₄", "lengths_Å": {"Ti133–Cl134": 2.17}, "bonded_neighbours_Å": {"Ti133": "Cl137 2.17, Cl136 2.17, Cl134 2.17, Cl135 2.17", "Cl134": "Ti133 2.17"}, "bader_charges_e": {"Ti133": 2.01, "Cl134": -0.5}, "homo_lumo_gap_eV": {"r²SCAN+rVV10": 4.08, "HSE06-D3(BJ)": 5.12}}, {"state": "the adsorbed complex", "is": "a minimum off the path, the lowest that was found with the gas whole, which may lie at another site", "energy_eV": -0.42, "lengths_Å": {"Ti133–Cl134": 2.17, "Cl137–H132": 2.71, "Cl134–H110": 2.78}, "stiff_vibrations_per_cm": [3647], "bonded_neighbours_Å": {"H110": "O109 0.97", "H132": "O131 0.97", "Ti133": "Cl135 2.17, Cl134 2.17, Cl136 2.17, Cl137 2.17", "Cl134": "Ti133 2.17", "Cl137": "Ti133 2.17"}, "bader_charges_e": {"H110": 0.68, "H132": 0.67, "Ti133": 2.01, "Cl134": -0.5, "Cl137": -0.5, "sum over the atoms from the gas": 0.02}, "gap_eV": {"r²SCAN+rVV10": 1.27, "HSE06-D3(BJ)": 2.23}, "dipole_e_Å": -0.88}, {"state": "the path's start", "is": "a minimum", "energy_eV": 0.14, "lengths_Å": {"H114–Cl134": 2.37, "Ti133–O113": 2.24, "O113–H114": 0.98, "Ti133–Cl134": 2.29}, "other_bonds_since_the_reactants": "O111–Ti133 formed"}, {"state": "the saddle", "is": "a saddle", "energy_eV": 0.36, "lengths_Å": {"H114–Cl134": 1.67, "Ti133–O113": 2.08, "O113–H114": 1.11, "Ti133–Cl134": 2.91}, "angles_deg": {"O113–H114–Cl134": 151, "Ti133–Cl134–H114": 55, "H114–O113–Ti133": 91, "Cl134–Ti133–O113": 63}, "stiff_vibrations_per_cm": [1679], "bonded_neighbours_Å": {"O113": "H114 1.11, Si87 1.67, Ti133 2.08", "H114": "O113 1.11, Cl134 1.67", "Ti133": "O113 2.08, O119 2.29, O111 2.29, Cl135 2.22, Cl136 2.22, Cl137 2.33, Cl134 2.91", "Cl134": "H114 1.67, Ti133 2.91"}, "bader_charges_e": {"O113": -1.46, "H114": 0.6, "Ti133": 2.15, "Cl134": -0.63}, "gap_eV": {"r²SCAN+rVV10": 2.04, "HSE06-D3(BJ)": 3.08}, "dipole_e_Å": -1.75, "other_bonds_since_the_reactants": "O111–Ti133 and O119–Ti133 formed"}, {"state": "the path's end", "is": "a minimum", "energy_eV": -0.62, "lengths_Å": {"H114–Cl134": 1.29, "Ti133–O113": 1.83, "O113–H114": 3.37, "Ti133–Cl134": 4.78}, "stiff_vibrations_per_cm": [2876], "bonded_neighbours_Å": {"O113": "Si87 1.64, Ti133 1.83", "H114": "Cl134 1.29", "Ti133": "O113 1.83, O111 2.26, O119 2.26, Cl135 2.23, Cl136 2.23, Cl137 2.34", "Cl134": "H114 1.29"}, "bader_charges_e": {"O113": -1.36, "H114": 0.33, "Ti133": 2.19, "Cl134": -0.32}, "gap_eV": {"r²SCAN+rVV10": 2.15, "HSE06-D3(BJ)": 3.15}, "dipole_e_Å": -1.54, "other_bonds_since_the_reactants": "O111–Ti133 and O119–Ti133 formed"}, {"state": "the surface after the step", "is": "a minimum", "lengths_Å": {"Ti133–O113": 1.84}, "bonded_neighbours_Å": {"O113": "Si87 1.64, Ti133 1.84", "Ti133": "O113 1.84, O119 2.26, O111 2.26, Cl136 2.22, Cl135 2.22, Cl137 2.34"}, "bader_charges_e": {"O113": -1.37, "Ti133": 2.18}, "gap_eV": {"r²SCAN+rVV10": 2.29, "HSE06-D3(BJ)": 3.28}, "band_edges_from_the_vacuum_eV": {"r²SCAN+rVV10": {"highest_filled": -7.03, "lowest_empty": -4.75}, "HSE06-D3(BJ)": {"highest_filled": -7.56, "lowest_empty": -4.28}}, "dipole_e_Å": -1.54, "other_bonds_since_the_reactants": "O111–Ti133 and O119–Ti133 formed"}, {"state": "the leaving gas", "is": "a molecule of HCl", "lengths_Å": {"H114–Cl134": 1.28}, "stiff_vibrations_per_cm": [2979], "bonded_neighbours_Å": {"H114": "Cl134 1.28", "Cl134": "H114 1.28"}, "bader_charges_e": {"H114": 0.3, "Cl134": -0.3}, "homo_lumo_gap_eV": {"r²SCAN+rVV10": 7.79, "HSE06-D3(BJ)": 8.31}}]}, "structures": {"about": "Positions in Å of the reacting groups and the atoms that hold them, with the vacuum along +z. The slab is periodic in its plane, so two bonded atoms may be printed a cell apart. The minima and saddles are r²SCAN+rVV10's.", "the path's start": "Si87 -5.30 9.20 15.25; O111 -2.74 7.79 16.92; O113 -5.17 9.11 16.94; H114 -6.03 8.96 17.38; O119 -2.57 10.80 16.90; Ti133 -3.82 8.57 18.64; Cl134 -5.84 7.94 19.51; Cl135 -3.16 6.48 19.46; Cl136 -4.37 10.64 19.44; Cl137 -1.68 9.16 19.38", "the saddle": "Si87 -5.31 9.23 15.28; O111 -2.77 7.82 16.91; O113 -5.13 9.23 16.94; H114 -5.96 9.23 17.67; O119 -2.77 10.63 16.91; Ti133 -3.71 9.23 18.46; Cl134 -6.51 9.24 19.25; Cl135 -4.00 7.33 19.57; Cl136 -3.98 11.13 19.57; Cl137 -1.52 9.21 19.25", "the path's end": "Si87 -5.30 9.22 15.29; O111 -2.77 7.79 16.91; O113 -5.10 9.22 16.91; H114 -7.12 9.28 19.61; O119 -2.78 10.66 16.91; Ti133 -3.86 9.22 18.27; Cl134 -8.39 9.24 19.79; Cl135 -4.66 7.55 19.49; Cl136 -4.69 10.89 19.50; Cl137 -1.77 9.23 19.30"}, "notes_on_the_results": {"doubts": ["The path's start lies 0.56 eV above the adsorbed complex. No path up to it was converged, so a higher saddle may lie there. Or a much easier way may start from that complex."]}, "run_times": ["search for the step's paths with the learned potential PET-MAD and D3(BJ) (137 atoms): 5,334 s on 16 vCPUs (AMD EPYC).", "first guesses at the step's saddles with the learned potential PET-MAD and D3(BJ) (137 atoms): 315 s on 16 vCPUs (Intel Xeon).", "searches for saddles and their ends with a learned potential, and not DFT, 3 runs (137 atoms): 20 to 416 s each on one shared H100.", "relaxations with a learned potential, and not DFT, 2 runs (135 to 137 atoms): 20 to 21 s each on one shared H100.", "checks of the proposed structures with the learned potential PET-MAD and D3(BJ), 2 runs (137 atoms): 32 to 652 s each on 8 vCPUs (AMD EPYC).", "search for the lowest product with the learned potential PET-MAD and D3(BJ) (137 atoms): 578 s on 16 vCPUs (AMD EPYC).", "single points of a molecule or a capped cluster in HSE06-D3(BJ), ωB97M-V, r²SCAN+rVV10, in a triple-zeta basis, in PySCF, 3 runs (2 to 17 atoms): 6 to 77 s each on 8 vCPUs (AMD EPYC, Intel Xeon).", "single points of a molecule or a capped cluster in HSE06-D3(BJ), ωB97M-V, r²SCAN+rVV10, in a triple-zeta basis, in PySCF, 4 runs (20 to 22 atoms): 176 to 451 s each on 16 vCPUs (AMD EPYC, Intel Xeon)."]}